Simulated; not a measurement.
{"material": "monolayer phosphorene on VS₂", "family": "contacts to monolayer semiconductors", "design": {"channel": "phosphorene", "contact": "VS2", "face": null}, "system": "monolayer phosphorene on VS₂", "channel": "phosphorene", "contact": "VS₂", "contact_structure": "1T", "contact_face": "(0001)", "method": "One unstrained sheet on a slab of the contact, relaxed in r²SCAN+rVV10 by our DFT code, with 0.1 eV of Gaussian smearing, from a structure that the learned potential PET-MAD had chosen and relaxed. The free sheet's HSE06 band edges, with spin–orbit shifts from r²SCAN in VASP, are placed by the electrostatic potential at the sheet's innermost atoms. The values are the cells' weighted mean.", "check_against_measurements": {"summary": "Against published spectra of 18 monolayers on clean conductors (such as those of Bruix et al.), hole barriers were 0.20 eV off (root mean square, and 0.64 at worst), and the change from one channel to another 0.13 eV off, while three monolayer transistors' electron barriers (Xing et al. and Liu et al.) were 0.16 to 0.63 eV under the calculated ones. The change from one contact to another is much less sure: in those spectra it was 0.23 eV off, no better than predicting no change (0.20), and in devices, mostly of thicker flakes that were calculated as one sheet, it was 0.34 eV off against 0.42, a gain that rests on one laboratory's series, with only 5 of 14 large calculated changes measured at half their size or more. One more measured contact gave no result, as its relaxation didn't settle. A later comparison, with one spectrum each of MoSSe, WSSe, PtTe₂, phosphorene, arsenene and PbI₂ (such as that of Sakano et al.), was worse: their hole barriers were 0.38 eV off (0.73 for phosphorene), and a change of channel 0.41 eV, against 0.73 for predicting none. Beyond those, only the dichalcogenides of Mo and W, PtSe₂, InSe and GaSe were compared. The other properties, the metallic compounds and most of the other contacts weren't.", "properties": {"electron barrier": {"bar": "missed, with an error of 0.23 eV in a change of contact in spectra, against 0.20 for predicting no change, though it met the bar in devices and, over all the spectra, for a change of channel", "least_change_taken_as_resolved": "0.45 eV"}, "hole barrier": {"bar": "missed, with an error of 0.23 eV in a change of contact in spectra, against 0.20 for predicting no change, though it met the bar in devices and, over all the spectra, for a change of channel", "least_change_taken_as_resolved": "0.45 eV"}}, "failed": {"a barrier's change between two contacts, against spectra": "an error in a change of 0.23 eV, against a bar of 0.40 and 0.20 for predicting no change, though it beat that against devices"}}, "limits": "This is an ideal, clean and static contact to an undoped sheet, unlike a metal that is evaporated straight onto one. The free sheet's edges are moved rigidly, which leaves out the contact's screening of the gap and the mixing of their states. Barriers read from transistors can be far lower. Only pure Fe, Co and Ni have spin, and no charge density wave is looked for, though a contact's free top layer can relax into one. The sheet can shift one thin slab's work function by up to about 0.3 eV.", "definitions": "The electron barrier is the sheet's conduction edge less the Fermi level, and the hole barrier the Fermi level less its valence edge. The spacing is between the two facing planes of atoms. The work of separation parts the two without letting either relax.", "free_sheet": {"structure": "black phosphorus", "lattice_A": [3.287, 4.587], "ionisation_energy_eV": 5.432, "electron_affinity_eV": 3.915}, "values": {"electron_barrier_eV": 1.29, "hole_barrier_eV": 0.227, "work_function_of_slab_underside_eV": 5.668, "vacuum_level_change_on_adding_sheet_eV": -0.435, "rigid_work_of_separation_J_per_m2": 0.346, "spacing_between_outer_planes_A": 3.255}, "cells": [{"contact_thickness": "2 layers", "contact_strains": [0.0255, 0.0049], "area_A2": 90.45, "weight": 0.371, "values": {"electron_barrier_eV": 1.305, "hole_barrier_eV": 0.212, "work_function_of_slab_underside_eV": 5.722, "vacuum_level_change_on_adding_sheet_eV": -0.477, "rigid_work_of_separation_J_per_m2": 0.327, "spacing_between_outer_planes_A": 3.307}, "largest_force_eV_per_A": 0.038, "structure_from_learned_potential": {"cell_A": [[3.287, 4.587, 0.0], [-13.147, 9.173, 0.0], [0.0, 0.0, 28.205]], "symbols": ["P", "P", "P", "P", "P", "P", "P", "P", "P", "P", "P", "P", "P", "P", "P", "P", "P", "P", "P", "P", "P", "P", "P", "P", "S", "S", "S", "S", "S", "S", "S", "S", "S", "S", "V", "V", "V", "V", "V", "V", "V", "V", "V", "V", "S", "S", "S", "S", "S", "S", "S", "S", "S", "S", "S", "S", "S", "S", "S", "S", "S", "S", "S", "S", "V", "V", "V", "V", "V", "V", "V", "V", "V", "V", "S", "S", "S", "S", "S", "S", "S", "S", "S", "S"], "positions_A": [[-17.458, 19.063, 21.191], [-15.816, 20.524, 21.183], [-15.822, 21.359, 19.107], [-17.457, 22.836, 19.129], [-14.167, 14.48, 21.184], [-12.527, 15.942, 21.181], [-12.526, 16.777, 19.104], [-14.173, 18.24, 19.1], [-14.172, 19.065, 21.181], [-12.527, 20.522, 21.179], [-12.527, 21.347, 19.1], [-14.169, 22.814, 19.116], [-10.888, 14.477, 21.194], [-9.239, 15.932, 21.202], [-9.239, 16.757, 19.126], [-10.875, 18.234, 19.106], [-7.599, 9.9, 21.205], [-5.951, 11.355, 21.18], [-5.947, 12.185, 19.099], [-7.598, 13.646, 19.092], [-7.594, 14.474, 21.175], [-5.958, 15.943, 21.168], [-5.955, 16.769, 19.086], [-7.603, 18.234, 19.114], [0.326, 3.248, 15.71], [0.002, 0.035, 15.713], [-2.306, 5.078, 15.72], [-2.63, 1.86, 15.713], [-4.928, 6.912, 15.715], [-5.26, 3.704, 15.716], [-7.56, 8.742, 15.713], [-7.89, 5.542, 15.712], [-10.191, 10.583, 15.718], [-10.524, 7.368, 15.719], [-1.539, 3.392, 14.278], [1.429, 4.771, 14.271], [-4.163, 5.223, 14.275], [-1.207, 6.594, 14.279], [-6.787, 7.06, 14.273], [-3.838, 8.436, 14.276], [-9.426, 8.891, 14.28], [-6.462, 10.275, 14.278], [1.098, 1.555, 14.277], [-9.096, 12.097, 14.277], [-0.765, 1.699, 12.848], [2.191, 3.074, 12.848], [-3.397, 3.532, 12.85], [-0.44, 4.908, 12.848], [-6.025, 5.367, 12.848], [-3.066, 6.744, 12.85], [-8.656, 7.204, 12.85], [-5.697, 8.579, 12.848], [-11.284, 9.036, 12.851], [-8.326, 10.411, 12.851], [0.329, 3.211, 9.869], [0.0, 0.0, 9.869], [-2.301, 5.045, 9.869], [-2.629, 1.835, 9.869], [-4.93, 6.88, 9.869], [-5.259, 3.669, 9.869], [-7.559, 8.714, 9.869], [-7.888, 5.504, 9.869], [-10.189, 10.549, 9.869], [-10.517, 7.338, 9.869], [-1.534, 3.364, 8.438], [1.424, 4.739, 8.438], [-4.163, 5.198, 8.438], [-1.205, 6.574, 8.438], [-6.792, 7.033, 8.438], [-3.834, 8.409, 8.438], [-9.422, 8.867, 8.438], [-6.464, 10.243, 8.438], [1.096, 1.529, 8.438], [-9.093, 12.078, 8.438], [-0.767, 1.682, 7.0], [2.191, 3.058, 7.0], [-3.396, 3.516, 7.0], [-0.438, 4.892, 7.0], [-6.026, 5.351, 7.0], [-3.068, 6.727, 7.0], [-8.655, 7.186, 7.0], [-5.697, 8.562, 7.0], [-11.284, 9.02, 7.0], [-8.326, 10.396, 7.0]]}, "structure_after_dft": {"cell_A": [[3.287, 4.587, 0.0], [-13.147, 9.173, 0.0], [0.0, 0.0, 28.205]], "symbols": ["P", "P", "P", "P", "P", "P", "P", "P", "P", "P", "P", "P", "P", "P", "P", "P", "P", "P", "P", "P", "P", "P", "P", "P", "S", "S", "S", "S", "S", "S", "S", "S", "S", "S", "V", "V", "V", "V", "V", "V", "V", "V", "V", "V", "S", "S", "S", "S", "S", "S", "S", "S", "S", "S", "S", "S", "S", "S", "S", "S", "S", "S", "S", "S", "V", "V", "V", "V", "V", "V", "V", "V", "V", "V", "S", "S", "S", "S", "S", "S", "S", "S", "S", "S"], "positions_A": [[-17.441, 19.041, 21.124], [-15.798, 20.508, 21.122], [-15.804, 21.335, 19.026], [-17.433, 22.828, 19.041], [-14.147, 14.446, 21.132], [-12.507, 15.918, 21.137], [-12.507, 16.746, 19.041], [-14.155, 18.214, 19.028], [-14.158, 19.035, 21.124], [-12.508, 20.498, 21.137], [-12.507, 21.31, 19.039], [-14.145, 22.788, 19.033], [-10.87, 14.44, 21.135], [-9.222, 15.905, 21.155], [-9.222, 16.722, 19.06], [-10.855, 18.209, 19.035], [-7.575, 9.883, 21.137], [-5.928, 11.346, 21.113], [-5.926, 12.171, 19.014], [-7.584, 13.632, 19.018], [-7.572, 14.443, 21.122], [-5.941, 15.926, 21.113], [-5.939, 16.741, 19.013], [-7.59, 18.21, 19.034], [0.362, 3.332, 15.744], [0.032, 0.058, 15.687], [-2.371, 5.05, 15.757], [-2.646, 1.913, 15.681], [-4.892, 6.936, 15.693], [-5.29, 3.664, 15.74], [-7.578, 8.79, 15.675], [-7.854, 5.624, 15.756], [-10.226, 10.548, 15.753], [-10.59, 7.341, 15.759], [-1.422, 3.454, 14.31], [1.594, 5.006, 14.348], [-4.209, 4.964, 14.24], [-1.476, 6.473, 14.246], [-6.612, 7.291, 14.355], [-3.833, 8.617, 14.308], [-9.7, 8.775, 14.252], [-6.346, 10.336, 14.315], [1.096, 1.73, 14.304], [-9.147, 11.844, 14.248], [-0.731, 1.776, 12.827], [2.19, 3.12, 12.865], [-3.424, 3.465, 12.859], [-0.437, 4.943, 12.875], [-6.026, 5.416, 12.865], [-3.155, 6.727, 12.866], [-8.657, 7.239, 12.882], [-5.659, 8.657, 12.833], [-11.374, 9.018, 12.867], [-8.354, 10.344, 12.868], [0.329, 3.211, 9.918], [0.0, 0.0, 9.918], [-2.301, 5.045, 9.918], [-2.629, 1.835, 9.918], [-4.93, 6.88, 9.918], [-5.259, 3.669, 9.918], [-7.559, 8.714, 9.918], [-7.888, 5.504, 9.918], [-10.189, 10.549, 9.918], [-10.517, 7.338, 9.918], [-1.534, 3.364, 8.492], [1.424, 4.739, 8.492], [-4.163, 5.198, 8.492], [-1.205, 6.574, 8.492], [-6.792, 7.033, 8.492], [-3.834, 8.409, 8.492], [-9.422, 8.867, 8.492], [-6.464, 10.243, 8.492], [1.096, 1.529, 8.492], [-9.093, 12.078, 8.492], [-0.767, 1.682, 7.053], [2.191, 3.058, 7.053], [-3.396, 3.516, 7.053], [-0.438, 4.892, 7.053], [-6.026, 5.351, 7.053], [-3.068, 6.727, 7.053], [-8.655, 7.186, 7.053], [-5.697, 8.562, 7.053], [-11.284, 9.02, 7.053], [-8.326, 10.396, 7.053]]}}, {"contact_thickness": "2 layers", "contact_strains": [0.0196, -0.0375], "area_A2": 120.59, "weight": 0.629, "values": {"electron_barrier_eV": 1.281, "hole_barrier_eV": 0.236, "work_function_of_slab_underside_eV": 5.637, "vacuum_level_change_on_adding_sheet_eV": -0.411, "rigid_work_of_separation_J_per_m2": 0.357, "spacing_between_outer_planes_A": 3.224}, "largest_force_eV_per_A": 0.034, "structure_from_learned_potential": {"cell_A": [[-9.86, -4.587, 0.0], [6.573, -9.173, 0.0], [0.0, 0.0, 28.394]], "symbols": ["P", "P", "P", "P", "P", "P", "P", "P", "P", "P", "P", "P", "P", "P", "P", "P", "P", "P", "P", "P", "P", "P", "P", "P", "P", "P", "P", "P", "P", "P", "P", "P", "S", "S", "S", "S", "S", "S", "S", "S", "S", "S", "S", "S", "S", "S", "V", "V", "V", "V", "V", "V", "V", "V", "V", "V", "V", "V", "V", "V", "S", "S", "S", "S", "S", "S", "S", "S", "S", "S", "S", "S", "S", "S", "S", "S", "S", "S", "S", "S", "S", "S", "S", "S", "S", "S", "S", "S", "V", "V", "V", "V", "V", "V", "V", "V", "V", "V", "V", "V", "V", "V", "S", "S", "S", "S", "S", "S", "S", "S", "S", "S", "S", "S", "S", "S"], "positions_A": [[-11.943, -9.55, 21.394], [-10.294, -8.091, 21.393], [-10.287, -7.284, 19.307], [-11.927, -5.817, 19.265], [-8.645, -14.131, 21.326], [-7.005, -12.669, 21.319], [-7.014, -11.821, 19.25], [-8.658, -10.35, 19.295], [-8.653, -9.557, 21.387], [-7.006, -8.097, 21.382], [-7.004, -7.272, 19.304], [-8.648, -5.813, 19.283], [-5.362, -14.127, 21.33], [-3.721, -12.667, 21.329], [-3.722, -11.834, 19.253], [-5.364, -10.355, 19.273], [-5.362, -9.557, 21.362], [-3.719, -8.095, 21.357], [-3.722, -7.249, 19.286], [-5.37, -5.795, 19.3], [-5.369, -4.957, 21.377], [-3.723, -3.498, 21.377], [-3.714, -2.696, 19.289], [-5.351, -1.217, 19.255], [-2.079, -14.126, 21.351], [-0.436, -12.666, 21.351], [-0.43, -11.852, 19.268], [-2.071, -10.371, 19.259], [-2.072, -9.551, 21.34], [-0.432, -8.09, 21.332], [-0.441, -7.235, 19.265], [-2.086, -5.774, 19.308], [0.018, -0.081, 15.991], [-4.912, -2.377, 15.988], [-1.86, -2.703, 15.996], [1.195, -3.034, 16.002], [-6.791, -4.994, 15.999], [-3.735, -5.323, 16.005], [-0.678, -5.654, 16.0], [2.376, -5.984, 15.99], [-5.608, -7.952, 16.001], [-2.554, -8.281, 15.994], [0.497, -8.608, 15.988], [3.544, -8.932, 15.986], [-4.434, -10.899, 15.981], [-1.387, -11.225, 15.98], [-0.218, -1.923, 14.534], [-5.15, -4.219, 14.534], [-2.098, -4.543, 14.538], [0.956, -4.868, 14.535], [-7.026, -6.836, 14.544], [-3.973, -7.161, 14.543], [-0.919, -7.489, 14.535], [2.134, -7.818, 14.526], [-5.85, -9.779, 14.528], [-2.797, -10.108, 14.521], [0.254, -10.439, 14.52], [-3.269, -1.595, 14.524], [5.184, -8.149, 14.52], [-8.201, -3.892, 14.524], [-8.436, -5.726, 13.073], [-3.509, -3.431, 13.074], [-0.458, -3.755, 13.077], [2.594, -4.078, 13.076], [-5.386, -6.05, 13.079], [-2.335, -6.374, 13.079], [0.718, -6.7, 13.074], [3.77, -7.028, 13.067], [-4.212, -8.99, 13.071], [-1.159, -9.319, 13.066], [1.893, -9.651, 13.064], [-1.628, -0.81, 13.066], [-3.038, -11.945, 13.064], [-6.559, -3.102, 13.068], [0.0, 0.0, 9.926], [-4.93, -2.293, 9.926], [-1.878, -2.621, 9.926], [1.174, -2.948, 9.926], [-6.808, -4.914, 9.926], [-3.756, -5.242, 9.926], [-0.704, -5.569, 9.926], [2.348, -5.897, 9.926], [-5.634, -7.863, 9.926], [-2.582, -8.19, 9.926], [0.47, -8.518, 9.926], [3.521, -8.846, 9.926], [-4.46, -10.811, 9.926], [-1.409, -11.139, 9.926], [-0.235, -1.856, 8.466], [-5.165, -4.15, 8.466], [-2.113, -4.477, 8.466], [0.939, -4.805, 8.466], [-7.043, -6.771, 8.466], [-3.991, -7.098, 8.466], [-0.939, -7.426, 8.466], [2.113, -7.753, 8.466], [-5.869, -9.719, 8.466], [-2.817, -10.047, 8.466], [0.235, -10.374, 8.466], [-3.287, -1.529, 8.466], [5.165, -8.081, 8.466], [-8.217, -3.822, 8.466], [-8.451, -5.679, 7.0], [-3.521, -3.385, 7.0], [-0.47, -3.713, 7.0], [2.582, -4.04, 7.0], [-5.4, -6.006, 7.0], [-2.348, -6.334, 7.0], [0.704, -6.661, 7.0], [3.756, -6.989, 7.0], [-4.226, -8.955, 7.0], [-1.174, -9.282, 7.0], [1.878, -9.61, 7.0], [-1.643, -0.764, 7.0], [-3.052, -11.903, 7.0], [-6.573, -3.058, 7.0]]}, "structure_after_dft": {"cell_A": [[-9.86, -4.587, 0.0], [6.573, -9.173, 0.0], [0.0, 0.0, 28.394]], "symbols": ["P", "P", "P", "P", "P", "P", "P", "P", "P", "P", "P", "P", "P", "P", "P", "P", "P", "P", "P", "P", "P", "P", "P", "P", "P", "P", "P", "P", "P", "P", "P", "P", "S", "S", "S", "S", "S", "S", "S", "S", "S", "S", "S", "S", "S", "S", "V", "V", "V", "V", "V", "V", "V", "V", "V", "V", "V", "V", "V", "V", "S", "S", "S", "S", "S", "S", "S", "S", "S", "S", "S", "S", "S", "S", "S", "S", "S", "S", "S", "S", "S", "S", "S", "S", "S", "S", "S", "S", "V", "V", "V", "V", "V", "V", "V", "V", "V", "V", "V", "V", "V", "V", "S", "S", "S", "S", "S", "S", "S", "S", "S", "S", "S", "S", "S", "S"], "positions_A": [[-11.898, -9.542, 21.295], [-10.251, -8.074, 21.294], [-10.246, -7.27, 19.191], [-11.884, -5.788, 19.176], [-8.606, -14.134, 21.266], [-6.965, -12.663, 21.273], [-6.971, -11.83, 19.182], [-8.617, -10.353, 19.191], [-8.611, -9.549, 21.294], [-6.965, -8.079, 21.296], [-6.96, -7.266, 19.195], [-8.603, -5.795, 19.172], [-5.317, -14.127, 21.27], [-3.678, -12.653, 21.264], [-3.684, -11.831, 19.169], [-5.33, -10.348, 19.194], [-5.322, -9.552, 21.298], [-3.676, -8.083, 21.292], [-3.68, -7.256, 19.196], [-5.322, -5.785, 19.19], [-5.326, -4.947, 21.281], [-3.679, -3.481, 21.286], [-3.669, -2.678, 19.183], [-5.308, -1.191, 19.166], [-2.034, -14.12, 21.26], [-0.393, -12.65, 21.258], [-0.386, -11.836, 19.159], [-2.035, -10.354, 19.167], [-2.031, -9.552, 21.27], [-0.39, -8.08, 21.269], [-0.398, -7.244, 19.177], [-2.045, -5.773, 19.196], [0.026, -0.118, 15.956], [-4.885, -2.378, 15.934], [-1.814, -2.68, 15.982], [1.239, -3.106, 15.97], [-6.775, -5.044, 15.969], [-3.693, -5.275, 15.982], [-0.656, -5.7, 15.894], [2.426, -6.047, 15.948], [-5.565, -7.948, 15.984], [-2.565, -8.272, 15.962], [0.516, -8.669, 15.933], [3.604, -8.925, 15.976], [-4.418, -10.861, 15.986], [-1.426, -11.275, 15.936], [-0.089, -2.019, 14.512], [-5.188, -4.153, 14.525], [-2.036, -4.357, 14.482], [1.024, -5.117, 14.485], [-7.001, -6.957, 14.499], [-3.97, -6.941, 14.499], [-0.936, -7.7, 14.501], [2.206, -7.922, 14.456], [-5.81, -9.683, 14.478], [-2.883, -10.04, 14.465], [0.142, -10.63, 14.534], [-3.115, -1.433, 14.446], [5.246, -7.96, 14.483], [-8.227, -4.118, 14.498], [-8.411, -5.792, 12.992], [-3.491, -3.394, 13.062], [-0.4, -3.791, 13.032], [2.604, -4.11, 13.009], [-5.384, -6.015, 13.038], [-2.305, -6.356, 13.093], [0.726, -6.784, 13.012], [3.801, -7.019, 13.028], [-4.203, -8.954, 13.014], [-1.157, -9.381, 13.008], [1.909, -9.685, 13.043], [-1.554, -0.795, 13.043], [-3.002, -11.954, 13.038], [-6.582, -3.144, 13.016], [0.0, 0.0, 10.052], [-4.93, -2.293, 10.052], [-1.878, -2.621, 10.052], [1.174, -2.948, 10.052], [-6.808, -4.914, 10.052], [-3.756, -5.242, 10.052], [-0.704, -5.569, 10.052], [2.348, -5.897, 10.052], [-5.634, -7.863, 10.052], [-2.582, -8.19, 10.052], [0.47, -8.518, 10.052], [3.521, -8.846, 10.052], [-4.46, -10.811, 10.052], [-1.409, -11.139, 10.052], [-0.235, -1.856, 8.598], [-5.165, -4.15, 8.598], [-2.113, -4.477, 8.598], [0.939, -4.805, 8.598], [-7.043, -6.771, 8.598], [-3.991, -7.098, 8.598], [-0.939, -7.426, 8.598], [2.113, -7.753, 8.598], [-5.869, -9.719, 8.598], [-2.817, -10.047, 8.598], [0.235, -10.374, 8.598], [-3.287, -1.529, 8.598], [5.165, -8.081, 8.598], [-8.217, -3.822, 8.598], [-8.451, -5.679, 7.13], [-3.521, -3.385, 7.13], [-0.47, -3.713, 7.13], [2.582, -4.04, 7.13], [-5.4, -6.006, 7.13], [-2.348, -6.334, 7.13], [0.704, -6.661, 7.13], [3.756, -6.989, 7.13], [-4.226, -8.955, 7.13], [-1.174, -9.282, 7.13], [1.878, -9.61, 7.13], [-1.643, -0.764, 7.13], [-3.052, -11.903, 7.13], [-6.573, -3.058, 7.13]]}}], "notes_on_the_results": {"notes": ["in the first cell, the contact's top layer has distorted, by up to 0.31 Å, as in a charge density wave that fits this cell or by the sheet's pull, while the slab's bottom was held flat, so the barriers and the step in the vacuum level include any change that this makes in the contact", "in the second cell, the contact's top layer has distorted, by up to 0.24 Å, as in a charge density wave that fits this cell or by the sheet's pull, while the slab's bottom was held flat, so the barriers and the step in the vacuum level include any change that this makes in the contact", "in the slab's own method the sheet's valence edge lies at +0.01 eV from the Fermi level, so with 0.1 eV of smearing holes enter that band and hold the Fermi level there; the hole barrier uses HSE06's edge with its spin–orbit shift, which lies at −0.24 eV from that one"]}, "run_times": ["starting structure from the learned potential PET-MAD, 2 runs (84 to 116 atoms): 27 to 72 s each on 16 vCPUs (AMD EPYC).", "r²SCAN+rVV10 relaxation in our DFT code (84 atoms): 959 s on 16 vCPUs (AMD EPYC).", "r²SCAN+rVV10 single point in our DFT code, 2 runs (84 to 116 atoms): 75 to 103 s each on 60 vCPUs (AMD EPYC).", "r²SCAN+rVV10 single points on the whole and its two parts in our DFT code (84 atoms): 281 s on 16 vCPUs (Intel Xeon).", "r²SCAN+rVV10 relaxation in our DFT code (116 atoms): 707 s on 60 vCPUs (AMD EPYC).", "r²SCAN+rVV10 single points on the whole and its two parts in our DFT code (116 atoms): 76 s on 60 vCPUs (AMD EPYC)."]}